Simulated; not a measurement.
{"formula": "Ba2SrCaSb2O", "space_group": "Immm", "property": "spin–orbit splittings at the band edges", "method": {"name": "r²SCAN with spin–orbit coupling", "program": "dft", "known_error": "In our tests on 11 semiconductors with no atom heavier than tellurium, r²SCAN's split-off energies were typically 5% under the measured ones (in Carrier and Wei, arXiv:cond-mat/0403409), while its gaps are usually too narrow, and its spin splittings have had only one test against measurement (Sakano et al., arXiv:1205.3005)."}, "notes": ["The bands, and so the gap, were made self-consistent with spin–orbit coupling, with no atom moved.", "The crystal has an inversion, which with time reversal keeps every level twofold, so no band's spins are split.", "Coordinates of k are in the reciprocal axes of the conventional cell.", "The remaining notes are on the crystal's structure and ground state.", "Without spin–orbit coupling, a narrow gap in r²SCAN+rVV10 of a compound of Sb, Te, Hg or Tl can be too wide as well as too narrow.", "With spin–orbit coupling a gap in r²SCAN+rVV10 is usually too narrow, so it needn't be nearer the real one than the gap without."], "structure": {"cell": {"a": 4.924, "b": 5.021, "c": 17.775}, "sites": [["Ba", "4i", 0, 0, 0.3338], ["Sr", "2b", 0, 0.5, 0.5], ["Ca", "2d", 0.5, 0, 0.5], ["Sb", "4i", 0, 0, 0.1302], ["O", "2c", 0.5, 0.5, 0]], "relaxed_in": "r²SCAN+rVV10", "starting_structure": "a calculated one from the Open Quantum Materials Database"}, "values": {"r²SCAN_gap_without_the_coupling_eV": 0.68, "r²SCAN_gap_with_the_coupling_eV": 0.56, "valence_top_at": "zone-boundary point k = (0, 0, 1)", "conduction_bottom_at": "zone-boundary point k = (0, 0, 1)", "valence_spin_splitting_meV": 0, "valence_spin_splitting_coefficient_α_eV_Å": 0, "conduction_spin_splitting_meV": 0, "conduction_spin_splitting_coefficient_α_eV_Å": 0}, "ground_state": {"method": "r²SCAN+rVV10", "program": "dft", "energy_above_hull_meV_per_atom": 9, "magnetic_order": "none"}, "notes_on_the_results": {"notes": ["Without the coupling, neither edge is a threefold level that lies clear of the other bands, so no split-off energy is given."]}, "run_times": {"this_property": ["r²SCAN single point, 2 runs (7 atoms): 9 s (48 k-points) and 17 s (240 k-points) on 4 vCPUs (AMD EPYC).", "r²SCAN single point with band energies, 2 runs (7 atoms, 100 k-points): 12 s (bands at 4 k-points) and 22 s (bands at 98 k-points) on 4 vCPUs (AMD EPYC).", "r²SCAN+SOC single point with band energies (7 atoms, 64 k-points, with a search for the band edges over many further k-points): 20 s on 16 vCPUs (AMD EPYC).", "Together these used 9.3 vCPU-minutes."]}}